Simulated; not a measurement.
{"step": "MoOCl3* → MoOCl2* + Cl*", "covered_by": "CO*, 12 in the cell, or 10.7 a nm²", "face": "Mo(110)", "about": "Part of a network of reactions for the thermal atomic layer deposition of Mo on itself. The slab was cut from the crystal at rev-vdW-DF2's lattice (a = 3.149 Å), and is 6.7 Å thick, with its lowest 50% of atoms held. In rev-vdW-DF2's tests of this slab with Cl, CO and an adatom, a finer k-mesh than the energies' moved an energy of adsorption by up to 0.03 eV (1.5%), a wider cell (where the site was the same) by 0.02 eV (0.8%), and more held layers by 0.02 eV (0.9%), where the percentages are of those energies' mean size. ", "method": "Plane-wave PAW DFT in our DFT code. rev-vdW-DF2 made the structures and vibrations, from starts that learned potentials proposed, and r²SCAN+rVV10, optB88-vdW and RPBE are single points on those structures. optB88-vdW is close kin to rev-vdW-DF2, so their agreement shows little. RPBE has no dispersion, so it binds large fragments too weakly, to the slab and to each other. A star marks what is adsorbed. Energies are electronic, with no zero-point energy unless they say so. PET-MAD ran with D3 dispersion. The slab is Mo64, with its lowest 32 atoms held, in a cell of 1.12 nm² by 25 Å, with a dipole correction. Its k-mesh is 2×2 shifted for structures and 3×3 for energies, which are extrapolated from a Gaussian smearing of 0.2 eV. Each energy had a search for lower electronic states. rev-vdW-DF2's also tested for a magnet, and the other methods have spin only where it found one. In a bond or a structure the slab's atoms are marked (s) and the layer's (l), and z is from the slab's highest atom under the layer alone. Atoms count as bonded within 1.22 times the sum of their covalent radii plus 0.1 Å, and hollows of different stacking aren't told apart. Wavenumbers are with the slab held still, so by the reduced mass the stretch of a bond to one of its atoms is too low, by up to about half where that atom is much the lighter. The layer is held still too, so the stretch of a heavy atom's bond to one of its light atoms can be several times too low. The layer's copies are spectators, and whatever the equation names is added to them. Every structure has that same count, which stay whole on the slab but are arranged anew, and its energy is taken against the layer alone, as its own search arranged it, which needn't be the lowest way. What is added can squeeze the spectators into the rest of a small cell, which can cost more than on a wide face at this coverage. Only a metal atom that is added, bare or in a complex, may bond to spectators, and not if one of its ligands is their like. Any other bond to one counts as another species, and so as another step. Whether such a layer would form, or last at a process's temperature, isn't tested here. Each reactant and product is at its lowest found, in a cell of its own with the whole layer. But MoOCl3* was sought by landing the free molecule, so a lower form may lie behind a barrier. A path may pass through such a form, and the values still count from the given one.", "the_layer_alone_in_rev-vdW-DF2": {"copies_by_their_bonds": {"C to 1 Mo": 8, "C to 3 Mo": 4}}, "search": "The learned potential PET-MAD began 18 scans and 40 guesses with the bonds half made, tried tops in 64 further arrangements of the spectators, and refined the lowest. DFT tried 3 of its lowest paths, and a lower one may exist. Moves between sites, of the spectators too, are taken to be faster than the step.", "known_errors": ["Against 15 barriers of small molecules on Ru, Rh, Ir and NiAl, derived from measurements (three are those of functionals that match molecular beams, one of them RPBE), the mean absolute error was 0.41 eV (46% of the mean size) in rev-vdW-DF2, 0.50 (55%) in r²SCAN+rVV10, 0.35 (39%) in optB88-vdW and 0.16 (18%) in RPBE. On average rev-vdW-DF2 put the 7 from the gas 0.56 eV (77%) too low, the 5 splittings on the surface 0.29 eV (31%) too low and the 3 recombinations 0.28 eV (22%) too high. In rev-vdW-DF2, 29 differences between them of over 0.2 eV (0.87 on average) were 58% off, and 86% had the right sign. So rev-vdW-DF2 missed our pass mark (0.2 eV and 25%, with differences under 50% off and 85% right in sign). RPBE met it. Trends between faces are barely tested. No measured case had a halogen, a precursor or a large ligand, or was on Mo or a silicide.", "In all 26 whole reactions that were checked against tabulated enthalpies (of metal halides, carbonyls and RuO₄), all four methods put the way from the gaseous precursor to the film too far uphill, by a mean 1.6 to 1.9 eV a molecule (47% to 57% of the mean size). Their spread doesn't show this error, and how it's shared among the steps is unknown.", "That check is of clean faces. Among spectators only two values were checked, water's binding among O on Ru and CO's barrier to burning among O on Rh (with 0.44 of a layer, against the measured 0.5), and the mean absolute error was 0.18 eV (20% of the mean size) in rev-vdW-DF2, 0.33 (37%) in r²SCAN+rVV10, 0.18 (21%) in optB88-vdW and 0.27 (30%) in RPBE. These are too few for a pass.", "A lower arrangement may exist. A fragment that is no step's reactant has seldom had such a start.", "Of 161 random states and tops on covered faces, a search twice as long from another seed found one lower by over 0.1 eV for 29 (18%), by 1.12 eV at most, and only a higher one for 25. It found one for 1 of the 2 that had none.", "In 14 random cases with no spin in the narrower cells, VASP's r²SCAN+rVV10 gave the saddles' heights over their two ends within 0.008 eV of this program's on average (1.0% of their mean size), and 0.04 eV at worst."], "outcome": "The top is a saddle that was converged on DFT's forces, with a negative curvature along its mode. DFT relaxations from its two sides gave the structures before and after it. Those could stop at 0.05 eV/Å, so either may be a shelf and no true minimum.", "top_above_the_reactants_eV": {"covered": {"RPBE": -0.02}, "clean": {"rev-vdW-DF2": 0.2, "r²SCAN+rVV10": 0.24, "RPBE": 0.17}}, "top_above_the_free_molecule_eV": {"covered": {"rev-vdW-DF2": -1.13, "r²SCAN+rVV10": -1.62, "optB88-vdW": -0.73, "RPBE": 2.67, "range": "4.29 eV, 279% of their mean size (0.89 eV without RPBE)", "signs": "differ, but only by RPBE's"}, "clean": {"rev-vdW-DF2": -5.16, "r²SCAN+rVV10": -5.58, "optB88-vdW": -5.1, "RPBE": -3.01}}, "rise_of_the_top_from_the_clean_face_eV": {"rev-vdW-DF2": 4.03, "r²SCAN+rVV10": 3.95, "optB88-vdW": 4.37, "RPBE": 5.68, "range": "1.73 eV, 38% of their mean size (0.42 eV without RPBE)", "signs": "agree"}, "entrance": "PET-MAD pressed the molecule through the layer onto the slab and lifted it off in several ways, and DFT relaxed only the highest point of the lowest one or two, with the height of its centre held and springs that keep its bonds from stretching far, which can raise it. A point whose layer then moved by over 0.8 Å is passed over, so the easiest way in may be lower. It lay 6.0 Å from the slab, and at -0.30 eV against the free molecule in rev-vdW-DF2. So no clear barrier over the gas was seen, but the potential may hide one further in.", "rates": {"about": "By transition-state theory, at kT/h over the highest in free energy of the top and the two sides, with no tunnelling, diffusion or count of equivalent paths. Where two fragments meet, a constant is per site, and is to be multiplied by both coverages. The adsorbate's atoms vibrate harmonically on a rigid slab, with imaginary modes and those under 50 cm⁻¹ raised to that, which understates the entropy of what is loosely bound. They leave out the layer's own vibrations and the entropy of its arrangements. The products apart have no energy here, so no rise to them is counted.", "°C": [200, 300, 400], "forward": {"rev-vdW-DF2_zero_point_change_to_the_top_eV": 0.0, "rev-vdW-DF2_prefactor_over_the_top_at_300_°C_per_s": "3.5e+12", "log10_rate_constant_per_s": {"rev-vdW-DF2": [13.0, 13.1, 13.1], "r²SCAN+rVV10": [13.0, 13.1, 13.1], "optB88-vdW": [13.0, 13.1, 13.1], "RPBE": [12.8, 12.8, 12.7], "range": [0.2, 0.3, 0.4], "range_without_RPBE": [0.0, 0.0, 0.0]}}, "from_the_gas": {"about": "Of an ideal gas that is trapped at every collision, and then either leaves or takes this step, on 15 sites a nm². It assumes a free way to where the path begins, which may be a ready hole in the layer, so the real chance may be orders of magnitude lower.", "collisions_per_site_and_s_at_10_Pa": [5500.0, 5000.0, 4600.0], "log10_chance_per_collision_if_the_way_in_is_free": {"rev-vdW-DF2": [0.0, 0.0, -0.3], "r²SCAN+rVV10": [0.0, 0.0, 0.0], "optB88-vdW": [-1.4, -2.3, -3.0], "RPBE": [-37.2, -32.1, -28.4], "range": [37.2, 32.1, 28.4], "range_without_RPBE": [1.4, 2.3, 3.0]}}}, "in_rev-vdW-DF2": {"apart": {"MoOCl3*": "Mo to 3 Mo; Cl to 2 Mo (×2); O to 2 Mo; Mo to a spectator's O; Mo to a spectator's C"}, "along_the_path": {"before": {"eV_against_the_top_on_the_structures_mesh": -0.04, "parting_Mo1–Cl2_Å": 2.87, "bonded": "Mo to 3 Mo; Cl to 3 Mo; Cl to 1 Mo; O to 3 Mo; Mo to a spectator's C"}, "top": {"eV_against_the_top_on_the_structures_mesh": 0.0, "parting_Mo1–Cl2_Å": 3.21, "bonded": "Mo to 3 Mo; Cl to 3 Mo; Cl to 1 Mo; O to 3 Mo; Mo to a spectator's C"}, "after": {"eV_against_the_top_on_the_structures_mesh": -0.37, "parting_Mo1–Cl2_Å": 3.6, "bonded": "Mo to 3 Mo; Cl to 3 Mo; Cl to 1 Mo; O to 3 Mo; Mo to a spectator's C (×2); Mo to a spectator's O"}}, "at_the_top": {"bonds_to_the_slab_Å": {"Mo1–Mo(s)": [2.73, 2.93, 3.13], "Cl2–Mo(s)": [2.43, 2.51, 2.53], "Cl4–Mo(s)": [2.66], "O5–Mo(s)": [2.0, 2.17, 2.33]}, "own_bonds_Å": {"Mo1–Cl3": 2.25, "Mo1–Cl4": 2.29, "Mo1–O5": 1.91}, "bader_charge_e": -0.81, "bader_charges_e": {"Mo1": 1.59, "Cl2": -0.47, "Cl3": -0.39, "Cl4": -0.45, "O5": -1.09}, "work_function_eV": {"the_layer_alone": 6.63, "with_it": 6.37}, "wavenumbers_cm-1": "60 68 72 120 167 179 211 242 250 274 280 351 387 412 694", "to_the_nearest_spectators_Å": ["Mo1–C(l) 1.98", "Mo1–C(l) 2.76", "Cl2–C(l) 2.81"], "structure_Å": "Mo1 0.00 0.00 2.42; Cl2 2.80 1.45 1.83; Cl3 0.47 0.87 4.44; Cl4 -1.41 -1.79 2.62; O5 1.11 -1.09 1.30; Mo(s) -0.67 -1.95 0.06; Mo(s) -1.56 0.70 0.04; Mo(s) 1.19 0.69 0.06; Mo(s) 2.95 3.19 0.01; Mo(s) 3.97 0.62 -0.13; Mo(s) 2.14 -2.00 -0.15; C(l) -0.15 1.77 1.54; C(l) -2.54 0.87 1.81; C(l) 2.26 4.21 1.70"}}, "notes": ["Where a top lies below the reactants or the products, the barrier is only the rise to the higher of those.", "In RPBE the reactant lies above the free molecule at this structure, so barriers and rates from that state mean little there."], "doubts": ["Some of these results are doubtful; see the notes after them."], "notes_on_the_results": {"doubts": ["In rev-vdW-DF2 1 of 6 starts of MoOCl3* didn't stay as they were. The lowest of those became MoOCl2* + Cl*, 0.36 eV below the given state, which may be short-lived.", "On PET-MAD 7 of 56 starts of MoOCl3* broke up, so it may split where it reaches the slab, as most of those starts put it in a ready hole in the layer. Its state is only the lowest that stayed whole.", "In rev-vdW-DF2 1 of 5 starts of MoOCl3* on the clean face didn't stay as they were. The lowest of those became MoOCl2* + Cl*, 0.23 eV below the given state, which may be short-lived.", "On PET-MAD 60 of 64 starts of MoOCl3* on the clean face broke up, so it may split as it lands. Its state is only the lowest that stayed whole.", "On a rigid slab the saddle has no imaginary mode, so its lowest one is left out of the rates."]}, "run_times": ["a search for a fragment's layers with the learned potential PET-MAD (104 atoms): 2,762 s on 16 vCPUs (AMD EPYC).", "anneals by molecular dynamics, and relaxations with a learned potential, and not DFT (88 atoms): 91 s on one shared H100.", "relaxations with a learned potential, and not DFT (88 atoms): 1 s on one shared H100.", "rev-vdW-DF2 relaxation of a slab in our DFT code, 4 runs (88 atoms): 81 to 189 s each on 16 vCPUs (AMD EPYC).", "rev-vdW-DF2 single point on a slab in our DFT code, with a search for lower electronic states, 4 runs (88 to 93 atoms): 43 to 846 s each on 16 vCPUs (AMD EPYC, Intel Xeon).", "a search for a fragment's poses with the learned potential PET-MAD (69 atoms): 358 s on 16 vCPUs (AMD EPYC).", "a search for a step's saddles with the learned potential PET-MAD, 2 runs (69 to 93 atoms): 484 to 1,251 s each on 16 vCPUs (AMD EPYC).", "a search for a fragment's poses among spectators with the learned potential PET-MAD (93 atoms): 712 s on 16 vCPUs (AMD EPYC).", "rev-vdW-DF2 search for a saddle and its ends in our DFT code, with the learned potential PET-MAD choosing the steps (93 atoms): 2,474 s on 16 vCPUs (Intel Xeon).", "r²SCAN+rVV10 single point on a slab in our DFT code, with a search for lower electronic states, 2 runs (88 to 93 atoms): 214 to 279 s each on 16 vCPUs (AMD EPYC).", "optB88-vdW single point on a slab in our DFT code, with a search for lower electronic states, 2 runs (88 to 93 atoms): 65 to 198 s each on 16 vCPUs (AMD EPYC, Intel Xeon).", "RPBE single point on a slab in our DFT code, with a search for lower electronic states, 2 runs (88 to 93 atoms): 53 to 88 s each on 16 vCPUs (AMD EPYC, Intel Xeon).", "rev-vdW-DF2 force constants of an adsorbate by finite differences in our DFT code (93 atoms): 566 s on 16 vCPUs (Intel Xeon)."]}